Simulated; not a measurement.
{"formula": "TlBiTe2", "space_group": "R-3m", "property": "an insulator's quasiparticle gap, as photoemission measures it", "method": {"name": "G₀W₀, starting from the crystal as relaxed in r²SCAN+rVV10", "program": "dft", "settings": {"start": "r²SCAN"}, "as_run": ["G₀W₀ from r²SCAN, by the DFT code, on the structure that r²SCAN+rVV10 relaxed in the DFT code, with the screening's full dependence on frequency and without spin–orbit coupling or phonons."], "by_quantity": ["band gap, least direct gap: G₀W₀ from r²SCAN"], "in_general": "One step of many-body perturbation theory corrects a starting functional's band edges for screened exchange and correlation. Excitons, phonons and spin–orbit coupling, which usually lower absorption edges, are left out. Started from r²SCAN it averaged 0.1 eV above 24 simple solids' measured gaps, and started from HSE06 0.3, scattering by 0.2. From r²SCAN, shallow filled d levels left gaps too narrow, by 1.4 eV in CuCl and 0.5 in ZnO, probably partly because our basis is incomplete. The DFT code calculates the quasiparticle levels. Our own scripts extrapolate them in plane waves and k-points, interpolate the corrections onto the crystal's denser bands, and for heavy atoms may estimate spin–orbit coupling from its effect in r²SCAN."}, "notes": ["G₀W₀ from r²SCAN, by the DFT code, on the structure that r²SCAN+rVV10 relaxed in the DFT code, with the screening's full dependence on frequency and without spin–orbit coupling or phonons."], "caution": "Some of these results are doubtful; see the notes after them.", "structure": {"cell": {"a": 4.522, "c": 23.504}, "sites": [["Tl", "3a", 0, 0, 0], ["Bi", "3b", 0, 0, 0.5], ["Te", "6c", 0, 0, 0.242]], "relaxed_in": "r²SCAN+rVV10", "starting_structure": "a calculated one from the Materials Project"}, "values": {"band_gap_by_G₀W₀_from_r²SCAN_in_eV": 0.78, "least_direct_gap_by_G₀W₀_from_r²SCAN_in_eV": 0.78, "excess_of_the_least_direct_gap_over_the_band_gap_by_G₀W₀_from_r²SCAN_in_eV": 0}, "notes_on_the_results": {"notes": ["Band gap by G₀W₀: 0.78 eV, direct, at Γ. Other k-points, in another valley or along a flat band, lie so near an edge in energy that whether the gap is direct is too close to tell. Taken at face value, the valence band is 0.04 eV lower at a point near k = (0.13, 0, 1.15) than at Γ. Here k is in the reciprocal axes of the conventional cell.", "In r²SCAN without rVV10, G₀W₀'s two edge states lie 0.58 eV apart. With bare exact exchange in place of r²SCAN's exchange and correlation they would lie 3.9 eV apart, so screening takes back 3.1 eV. The quasiparticles' weights Z are 0.77 at the top and 0.78 at the bottom.", "Convergence: 108 k-points, with the screening and the empty bands cut off at 100 eV, give an unconverged 0.67 eV. Extrapolating the mesh, from 49 and 108 points, changes that by 0.00 eV. Extrapolating the basis, by runs with harder PAW files and cutoffs of up to 260 eV on a coarser mesh, and by a remainder that is fitted to higher cutoffs in small cells, changes it by +0.11 eV. The numerical error is about ±0.06 eV, mostly from the basis.", "Spin–orbit coupling on Bi, Te and Tl can narrow the gap by tenths of an eV or more where their p or d states form a band edge, above all a degenerate one. It leaves r²SCAN with a least direct gap of 0.24 eV, too narrow to rule out an inversion of the bands, so its effect isn't estimated."], "on_the_method": {"caveats": ["Spin–orbit coupling on Bi, Te and Tl can narrow the gap by tenths of an eV or more where their p or d states form a band edge, above all a degenerate one. It leaves r²SCAN with a least direct gap of 0.24 eV, too narrow to rule out an inversion of the bands, so its effect isn't estimated.", "The numerical error is about ±0.06 eV, mostly from the basis."], "uncertainty_of_the_calculation": {"band gap": "0.06 eV"}}}, "run_times": {"this_calculation": ["G₀W₀@r²SCAN quasiparticle energies with their ground state, 5 runs (4 atoms): from 10 s (4 k-points, 345 bands, 100 eV screening cutoff) to 47 s (4 k-points, 1,359 bands, 260 eV screening cutoff) on 4 vCPUs (AMD EPYC), summing to 1.9 min.", "G₀W₀@r²SCAN quasiparticle energies with their ground state (4 atoms, 108 k-points, 345 bands, 100 eV screening cutoff): 10 s on 16 vCPUs (AMD EPYC).", "r²SCAN+rVV10 single point with band energies (4 atoms, 196 k-points, bands at 21 k-points): 9 s on 4 vCPUs (AMD EPYC).", "r²SCAN single point, 2 runs (4 atoms): 7 s (64 k-points) and 10 s (256 k-points) on 4 vCPUs (AMD EPYC).", "r²SCAN single point with band energies, 5 runs (4 atoms): from 5 s (196 k-points, bands at 11 k-points) to 15 s (196 k-points, bands at 98 k-points) on 4 vCPUs (AMD EPYC), summing to 37 s.", "r²SCAN+SOC single point with band energies (4 atoms, 108 k-points, with a search for the band edges over many further k-points): 28 s on 16 vCPUs (AMD EPYC).", "r²SCAN+SOC single point with band energies (4 atoms, 108 k-points, bands at 7 k-points): 8 s on 4 vCPUs (AMD EPYC).", "Together these used 22 vCPU-minutes."]}}